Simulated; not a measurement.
{"material": "amorphous Be₀.₇La₀.₃O₁.₁₅ on GaN", "family": "amorphous insulators on GaN and silicon carbide", "design": {"channel": "GaN", "host": "Be", "guest": "La", "share": 0.3, "nitrogen": 0}, "what": "one cell of amorphous Be₀.₇La₀.₃O₁.₁₅", "formula": "Be42La18O69", "method": "Quenched from the melt with the learned potential PET-MAD, which also gave the vibrations, and relaxed with its cell in r²SCAN (our DFT code). The gap with vibrations is from one snapshot, so its difference from the gap at rest is noisy. A gap is at Γ. It passes over one filled level for every 20 anions, and up to as many empty ones that are spread over fewer than ten atoms. The optical permittivity is from r²SCAN in VASP.", "check_against_measurements": {"summary": "Barriers for holes were compared with 18 photoemission values from three groups, mostly of simple oxides on GaN. A change of insulator within one group's values was 0.63 eV off, against 1.03 eV for predicting no change, but among the metal oxides alone it was hardly better than predicting no change. Barriers for electrons failed the same check (1.6 eV off, no better than no change), and oxynitrides, the interface's own dipole and the other properties are unchecked.", "properties": {"barrier for holes": {"bar": "missed, with an error in a change of 0.63 eV, where 0.5 was allowed and predicting no change gives 1.03", "least_change_taken_as_resolved": "0.65 eV"}}, "failed": {"barrier for electrons": "an error in a change of 1.63 eV, against a bar of 0.50 and 1.60 for predicting no change"}}, "known_limit": "Against 12 measured cases on GaN and SiC, ten of this method's conduction edges were within about 0.8 eV, as often high as low. MgO's was about 3 eV too low, and that of an oxide of Al and Ti 1.5 eV too high. So a change in the barrier for electrons between insulators was no better than predicting none.", "caveats": ["By our own rule, a cell is partly crystallised if its cations' strongest Bragg peak is over half a perfect crystal's. Glassy ones have 0.15 to 0.4 of it, and some lie between.", "The hybrid's gaps of these glasses can miss those of real films by about 2 eV either way. Silica's is 9.9 eV against a measured 8.9 (Afanas'ev and Stesmans, 2000), and MgO's barriers on GaN are 2.3 eV for holes and 0.1 for electrons, against a measured 1.2 and 2.8 (Supardan and colleagues, 2019)."], "quench_ps": 14.7, "partly_crystallised": false, "density_g_cm3": 4.586, "optical_permittivity_zz": 3.455, "gap_ev": {"r2scan": 4.645, "hse06": 5.884, "dielectric_dependent_pbe0": 7.013, "dielectric_dependent_pbe0_with_vibrations": 6.827}, "cations": {"Be": {"anions_around": 3.738, "median_bond_angstrom": 1.628}, "La": {"anions_around": 7.556, "median_bond_angstrom": 2.529}}, "largest_force_left_ev_angstrom": 0.056, "structure_from_learned_potential": {"lattice_angstrom": [[11.289, 0.0, 0.0], [0.0, 11.289, 0.0], [0.0, 0.0, 11.289]], "sites_fractional": [["La", 0.4671, 0.8494, 0.7033], ["O", 0.4381, 0.2796, 0.2458], ["O", 0.1829, 0.0071, 0.0108], ["O", 0.8205, 0.5527, 0.884], ["Be", 0.2703, 0.626, 0.5054], ["O", 0.5408, 0.5892, 0.3981], ["O", 0.923, 0.7346, 0.3778], ["La", 0.5918, 0.1345, 0.1702], ["O", 0.3021, 0.7361, 0.5835], ["Be", 0.2468, 0.2248, 0.3766], ["La", 0.995, 0.3414, 0.3489], ["La", 0.4939, 0.6373, 0.2], ["La", 0.7874, 0.3732, 0.0916], ["Be", 0.5501, 0.2017, 0.7232], ["Be", 0.664, 0.828, 0.1312], ["Be", 0.525, 0.594, 0.7825], ["O", 0.9053, 0.5021, 0.1913], ["O", 0.6124, 0.4259, 0.2564], ["Be", 0.3301, 0.2086, 0.1818], ["Be", 0.6189, 0.8023, 0.9396], ["O", 0.1372, 0.9114, 0.64], ["O", 0.9818, 0.7671, 0.0343], ["O", 0.4765, 0.2893, 0.8153], ["O", 0.1954, 0.2063, 0.2502], ["Be", 0.5837, 0.4172, 0.573], ["Be", 0.2806, 0.6363, 0.8897], ["O", 0.3805, 0.0719, 0.1757], ["La", 0.7762, 0.583, 0.3336], ["O", 0.3624, 0.1624, 0.4273], ["O", 0.8157, 0.2611, 0.5013], ["O", 0.2559, 0.7403, 0.9885], ["Be", 0.925, 0.1804, 0.5567], ["O", 0.7084, 0.6887, 0.5191], ["O", 0.185, 0.8552, 0.4127], ["La", 0.2721, 0.1581, 0.896], ["Be", 0.6718, 0.8213, 0.5051], ["O", 0.3469, 0.7992, 0.2032], ["O", 0.6646, 0.8747, 0.636], ["O", 0.8466, 0.4391, 0.6848], ["O", 0.0249, 0.1329, 0.459], ["Be", 0.7699, 0.3739, 0.5862], ["Be", 0.848, 0.8333, 0.3082], ["O", 0.4717, 0.1449, 0.6262], ["O", 0.3003, 0.9682, 0.7965], ["O", 0.6617, 0.5451, 0.0556], ["O", 0.174, 0.6511, 0.7853], ["Be", 0.5933, 0.0497, 0.8955], ["O", 0.6916, 0.4538, 0.4903], ["Be", 0.8862, 0.841, 0.964], ["O", 0.6098, 0.9423, 0.2071], ["O", 0.0456, 0.4342, 0.8923], ["O", 0.4894, 0.3674, 0.4679], ["Be", 0.0912, 0.2558, 0.7497], ["O", 0.5514, 0.7733, 0.062], ["Be", 0.7414, 0.2455, 0.3779], ["O", 0.6435, 0.1123, 0.7747], ["La", 0.0466, 0.5032, 0.655], ["Be", 0.8456, 0.4322, 0.8229], ["O", 0.2577, 0.5289, 0.601], ["O", 0.5523, 0.9142, 0.8822], ["Be", 0.1756, 0.7454, 0.3316], ["Be", 0.2847, 0.6417, 0.6944], ["La", 0.0439, 0.0716, 0.1372], ["O", 0.2771, 0.3049, 0.0704], ["O", 0.4507, 0.4672, 0.0868], ["O", 0.2212, 0.6215, 0.3793], ["Be", 0.6581, 0.8813, 0.3241], ["Be", 0.1196, 0.1987, 0.5472], ["O", 0.5779, 0.4855, 0.8646], ["O", 0.9111, 0.996, 0.9984], ["Be", 0.0123, 0.8067, 0.1629], ["Be", 0.5722, 0.3837, 0.7789], ["O", 0.6142, 0.1846, 0.3821], ["La", 0.3827, 0.9439, 0.345], ["O", 0.9819, 0.695, 0.601], ["Be", 0.2511, 0.7181, 0.1315], ["La", 0.798, 0.7064, 0.7159], ["O", 0.2797, 0.5775, 0.1578], ["Be", 0.5164, 0.2453, 0.9405], ["Be", 0.2341, 0.8537, 0.547], ["Be", 0.2148, 0.5364, 0.27], ["O", 0.2041, 0.3384, 0.7715], ["O", 0.394, 0.6527, 0.7909], ["O", 0.1377, 0.4322, 0.231], ["O", 0.7251, 0.7687, 0.2477], ["La", 0.9858, 0.9249, 0.4941], ["O", 0.7479, 0.8455, 0.0118], ["O", 0.7002, 0.0791, 0.9932], ["Be", 0.5611, 0.4604, 0.0037], ["Be", 0.1802, 0.4288, 0.8711], ["O", 0.2287, 0.1402, 0.6318], ["Be", 0.2408, 0.0016, 0.6693], ["Be", 0.1592, 0.3147, 0.1502], ["O", 0.021, 0.2613, 0.6355], ["O", 0.4773, 0.1172, 0.9598], ["La", 0.3889, 0.9131, 0.026], ["La", 0.6712, 0.066, 0.5545], ["O", 0.1244, 0.74, 0.2031], ["La", 0.8525, 0.1117, 0.825], ["O", 0.6277, 0.6941, 0.8445], ["O", 0.2612, 0.5057, 0.9436], ["O", 0.9618, 0.5151, 0.4555], ["O", 0.5857, 0.3136, 0.036], ["O", 0.9488, 0.9061, 0.2347], ["O", 0.9068, 0.8429, 0.8244], ["O", 0.8701, 0.0662, 0.6214], ["O", 0.1833, 0.3032, 0.4689], ["Be", 0.51, 0.3755, 0.1758], ["Be", 0.6887, 0.5808, 0.9227], ["Be", 0.9647, 0.6519, 0.4742], ["O", 0.0292, 0.2835, 0.084], ["Be", 0.4802, 0.2483, 0.3848], ["O", 0.7737, 0.9133, 0.4109], ["O", 0.5602, 0.8681, 0.4259], ["La", 0.047, 0.5663, 0.059], ["O", 0.5454, 0.5426, 0.6421], ["O", 0.3401, 0.9607, 0.5605], ["O", 0.8126, 0.2484, 0.2622], ["O", 0.0559, 0.191, 0.8635], ["O", 0.6318, 0.3251, 0.6682], ["Be", 0.3162, 0.4595, 0.0625], ["Be", 0.5692, 0.4516, 0.3863], ["O", 0.8574, 0.3122, 0.9002], ["La", 0.34, 0.3415, 0.6092], ["Be", 0.3601, 0.1015, 0.5589], ["Be", 0.604, 0.5988, 0.5229], ["Be", 0.0017, 0.3044, 0.9407], ["Be", 0.7792, 0.9782, 0.0234], ["La", 0.1155, 0.8437, 0.8485]]}, "structure_after_r2scan": {"lattice_angstrom": [[11.194, -0.045, -0.221], [-0.045, 11.432, -0.057], [-0.221, -0.057, 11.275]], "sites_fractional": [["La", 0.4638, 0.8418, 0.7018], ["O", 0.4341, 0.2674, 0.2346], ["O", 0.1791, 0.9884, 0.9915], ["O", 0.8255, 0.5405, 0.9009], ["Be", 0.2577, 0.6197, 0.5036], ["O", 0.5373, 0.6008, 0.4146], ["O", 0.9553, 0.7225, 0.3827], ["La", 0.5899, 0.1288, 0.1719], ["O", 0.2947, 0.7311, 0.582], ["Be", 0.2474, 0.2248, 0.3756], ["La", 0.0024, 0.341, 0.3357], ["La", 0.4965, 0.6541, 0.2185], ["La", 0.7918, 0.35, 0.0742], ["Be", 0.5456, 0.2076, 0.7293], ["Be", 0.694, 0.8258, 0.1277], ["Be", 0.5385, 0.6043, 0.8006], ["O", 0.9103, 0.4868, 0.1871], ["O", 0.6034, 0.4308, 0.2743], ["Be", 0.324, 0.1917, 0.1739], ["Be", 0.6236, 0.8087, 0.9497], ["O", 0.1344, 0.9058, 0.634], ["O", 0.9831, 0.7744, 0.0182], ["O", 0.4601, 0.2772, 0.8336], ["O", 0.1898, 0.2049, 0.251], ["Be", 0.6662, 0.454, 0.6459], ["Be", 0.2766, 0.6349, 0.8922], ["O", 0.3745, 0.055, 0.1796], ["La", 0.7667, 0.5643, 0.3028], ["O", 0.3587, 0.1542, 0.423], ["O", 0.8236, 0.2819, 0.4834], ["O", 0.2517, 0.7339, 0.9912], ["Be", 0.9207, 0.1971, 0.5513], ["O", 0.7472, 0.6878, 0.5], ["O", 0.1713, 0.8442, 0.4101], ["La", 0.2721, 0.1515, 0.8763], ["Be", 0.6897, 0.8198, 0.4822], ["O", 0.3445, 0.8038, 0.1993], ["O", 0.6537, 0.8655, 0.6123], ["O", 0.8164, 0.4478, 0.6819], ["O", 0.0216, 0.1454, 0.4543], ["Be", 0.8145, 0.4165, 0.5346], ["Be", 0.8729, 0.814, 0.3079], ["O", 0.4695, 0.1493, 0.6255], ["O", 0.303, 0.9573, 0.7893], ["O", 0.6707, 0.5407, 0.0736], ["O", 0.1756, 0.6448, 0.7833], ["Be", 0.594, 0.0497, 0.8979], ["O", 0.681, 0.4631, 0.5013], ["Be", 0.8875, 0.8637, 0.9617], ["O", 0.7044, 0.9618, 0.1865], ["O", 0.0472, 0.426, 0.8837], ["O", 0.4611, 0.3675, 0.4429], ["Be", 0.0887, 0.2664, 0.7475], ["O", 0.5616, 0.7911, 0.0798], ["Be", 0.7381, 0.2507, 0.3718], ["O", 0.6388, 0.1129, 0.7731], ["La", 0.051, 0.5065, 0.6552], ["Be", 0.8387, 0.4286, 0.8191], ["O", 0.2609, 0.527, 0.6036], ["O", 0.5555, 0.9119, 0.8794], ["Be", 0.1071, 0.7255, 0.3466], ["Be", 0.2875, 0.6373, 0.6947], ["La", 0.0633, 0.0624, 0.1298], ["O", 0.2618, 0.2526, 0.0567], ["O", 0.4495, 0.4722, 0.1007], ["O", 0.185, 0.6051, 0.3867], ["Be", 0.6936, 0.8925, 0.3073], ["Be", 0.1214, 0.208, 0.5448], ["O", 0.5622, 0.4882, 0.8815], ["O", 0.907, 0.0014, 0.0146], ["Be", 0.0155, 0.8031, 0.1505], ["Be", 0.5432, 0.3806, 0.8082], ["O", 0.612, 0.1862, 0.3829], ["La", 0.3685, 0.9365, 0.3477], ["O", 0.9599, 0.6817, 0.6229], ["Be", 0.2445, 0.7197, 0.1393], ["La", 0.7854, 0.7199, 0.7236], ["O", 0.2897, 0.5902, 0.1751], ["Be", 0.5061, 0.2376, 0.9564], ["Be", 0.2237, 0.8433, 0.5421], ["Be", 0.2071, 0.5371, 0.2682], ["O", 0.2095, 0.3391, 0.7702], ["O", 0.3984, 0.6526, 0.7938], ["O", 0.1478, 0.4285, 0.2065], ["O", 0.7483, 0.7605, 0.242], ["La", 0.9917, 0.9473, 0.4832], ["O", 0.7546, 0.8479, 0.0046], ["O", 0.7025, 0.0863, 0.9927], ["Be", 0.5601, 0.4627, 0.0208], ["Be", 0.1854, 0.4221, 0.8746], ["O", 0.2264, 0.1338, 0.6259], ["Be", 0.2417, 0.9944, 0.6621], ["Be", 0.1574, 0.3045, 0.1354], ["O", 0.0225, 0.2766, 0.6283], ["O", 0.4776, 0.1075, 0.9692], ["La", 0.3838, 0.9078, 0.0204], ["La", 0.6613, 0.0678, 0.554], ["O", 0.1121, 0.7204, 0.1991], ["La", 0.8503, 0.0962, 0.8281], ["O", 0.6352, 0.6914, 0.8732], ["O", 0.2575, 0.5075, 0.9537], ["O", 0.9145, 0.5005, 0.4691], ["O", 0.5805, 0.3133, 0.046], ["O", 0.9646, 0.8954, 0.2363], ["O", 0.9011, 0.8744, 0.8189], ["O", 0.8613, 0.0858, 0.6129], ["O", 0.1866, 0.3051, 0.4658], ["Be", 0.5028, 0.3768, 0.1892], ["Be", 0.6996, 0.583, 0.9452], ["Be", 0.9041, 0.6556, 0.4952], ["O", 0.0195, 0.2754, 0.0756], ["Be", 0.4717, 0.2473, 0.3761], ["O", 0.794, 0.9002, 0.4128], ["O", 0.5768, 0.8747, 0.3803], ["La", 0.03, 0.5662, 0.0437], ["O", 0.6022, 0.5858, 0.6671], ["O", 0.3401, 0.9569, 0.5589], ["O", 0.8007, 0.2496, 0.2524], ["O", 0.0541, 0.1897, 0.852], ["O", 0.5925, 0.346, 0.6908], ["Be", 0.3207, 0.5019, 0.0755], ["Be", 0.5589, 0.4555, 0.4072], ["O", 0.8556, 0.3063, 0.8842], ["La", 0.359, 0.3458, 0.6048], ["Be", 0.3554, 0.1013, 0.5562], ["Be", 0.631, 0.6002, 0.524], ["Be", 0.0001, 0.2967, 0.931], ["Be", 0.7718, 0.9852, 0.0567], ["La", 0.113, 0.8398, 0.8399]]}, "run_times": ["r²SCAN and HSE06 on the channel's crystal in our DFT code (4 atoms): 11 s on 16 vCPUs (Intel Xeon).", "melt, quench and vibrations of the glass with PET-MAD, 6 runs (129 atoms): 2,774 to 3,009 s each on 4 vCPUs (AMD EPYC).", "r²SCAN relaxation of the glass in our DFT code, 6 runs (129 atoms): 213 to 464 s each on 16 vCPUs (AMD EPYC, Intel Xeon).", "levels of the glass in our DFT code, once with HSE06 and twice with dielectric-dependent PBE0, 6 runs (129 atoms): 229 to 921 s each on 16 vCPUs (AMD EPYC, Intel Xeon).", "melt and quench of the insulator on the channel with PET-MAD, 10 runs (306 atoms): 874 to 2,313 s each on 16 vCPUs (AMD EPYC, Intel Xeon).", "r²SCAN relaxation of the stack in our DFT code, 10 runs (396 atoms): 317 to 1,537 s each on 16 vCPUs (AMD EPYC, Intel Xeon)."]}